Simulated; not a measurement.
{"series": "Guests in place of Al at the Σ5 (310)[001] symmetric tilt boundary of Al3Sc (L12)", "what_changes": "the guest", "about": "These values are gathered from the members' own records, and the series may have further members that aren't given here. A pair of members is compared in the methods that have both. The methods disagree on it if two put it in opposite orders, each by more than any stated margin, and it's otherwise too close to tell if one is within that margin. Signs are counted likewise. A percentage is null where the mean size is within the margin. Agreement between methods doesn't show that they're right.", "quantities": [{"quantity": "segregation energy, in eV: the guest's lowest form at the boundary less its lowest in the bulk, so negative where it's bound", "methods_and_checks": [{"for": ["Mg in place of Al", "Si in place of Al", "P in place of Al", "S in place of Al", "Cl in place of Al", "Sc in place of Al", "Ti in place of Al", "Ni in place of Al", "Cu in place of Al", "Zn in place of Al", "Mo in place of Al", "Ru in place of Al", "Ag in place of Al", "Ta in place of Al", "W in place of Al"], "about": "r²SCAN relaxations, from a learned potential's search, with the other methods as single points on those structures, scaled to their own lattices. They're at 0 K, with one guest in a small periodic cell. A guest is kept to its named sort of site, in the bulk too, though it may prefer another. In our tests on 6 cases in conducting compounds, twice the area moved the lowest segregation energy by 0.03 eV on average (3% of the mean size, and at most 0.05 eV), and the change in the work of separation by 0.02 eV on average (2% of the mean size, and at most 0.03 eV). Harder searches on other potentials found a form over 0.05 eV lower, in the bulk or at the boundary, in 1 of 20 random cases, and on the faces in 1 of 20. The wider cells were of NiAl, RuAl and TiN, the searches were in those, ZrN and TaN, and neither had a silicide or an antisite. Too few measurements could be compared to pass or fail our segregation energies in conducting compounds. Against the only one, a loosely measured free energy in NiAl, r²SCAN bound the guest too strongly, by 438% of the measured size."}, {"for": ["Mn in place of Al", "Co in place of Al"], "about": "r²SCAN relaxations, from a learned potential's search, with the other methods as single points on those structures, scaled to their own lattices. They're at 0 K, with one guest in a small periodic cell. A guest is kept to its named sort of site, in the bulk too, though it may prefer another. In our tests on 6 cases in conducting compounds, twice the area moved the lowest segregation energy by 0.03 eV on average (3% of the mean size, and at most 0.05 eV), and the change in the work of separation by 0.02 eV on average (2% of the mean size, and at most 0.03 eV). Harder searches on other potentials found a form over 0.05 eV lower, in the bulk or at the boundary, in 1 of 20 random cases, and on the faces in 1 of 20. The wider cells were of NiAl, RuAl and TiN, the searches were in those, ZrN and TaN, and neither had a silicide or an antisite. Too few measurements could be compared to pass or fail our segregation energies in conducting compounds. Against the only one, a loosely measured free energy in NiAl, r²SCAN bound the guest too strongly, by 438% of the measured size."}], "members": [{"member": "Mg in place of Al", "r²SCAN": -0.34, "PBEsol": -0.32, "RPBE": -0.29}, {"member": "Si in place of Al", "r²SCAN": -0.55, "PBEsol": -0.49, "RPBE": -0.5}, {"member": "P in place of Al", "r²SCAN": -1.08, "PBEsol": -1.0, "RPBE": -1.01}, {"member": "S in place of Al", "r²SCAN": -1.93, "PBEsol": -1.78, "RPBE": -1.7}, {"member": "Cl in place of Al", "r²SCAN": -2.08, "PBEsol": -1.9, "RPBE": -1.76}, {"member": "Sc in place of Al", "r²SCAN": -1.28, "PBEsol": -1.27, "RPBE": -1.14}, {"member": "Ti in place of Al", "r²SCAN": -1.29, "PBEsol": -1.42, "RPBE": -1.26}, {"member": "Mn in place of Al", "r²SCAN": -1.12, "PBEsol": -1.32, "RPBE": -1.1}, {"member": "Co in place of Al", "r²SCAN": -1.34, "PBEsol": -1.43, "RPBE": -1.28}, {"member": "Ni in place of Al", "r²SCAN": -1.19, "PBEsol": -1.09, "RPBE": -0.98}, {"member": "Cu in place of Al", "r²SCAN": -0.71, "PBEsol": -0.65, "RPBE": -0.56}, {"member": "Zn in place of Al", "r²SCAN": -0.27, "PBEsol": -0.25, "RPBE": -0.2}, {"member": "Mo in place of Al", "r²SCAN": -1.57, "PBEsol": -1.48, "RPBE": -1.38}, {"member": "Ru in place of Al", "r²SCAN": -1.64, "PBEsol": -1.51, "RPBE": -1.41}, {"member": "Ag in place of Al", "r²SCAN": -0.55, "PBEsol": -0.51, "RPBE": -0.43}, {"member": "Ta in place of Al", "r²SCAN": -1.51, "PBEsol": -1.43, "RPBE": -1.33}, {"member": "W in place of Al", "r²SCAN": -1.5, "PBEsol": -1.41, "RPBE": -1.32}], "agreement": {"margin": 0.05, "PBEsol against r²SCAN": {"on_each_member's_sign": {"agree": 17, "disagree": 0}, "on_each_pair's_order": {"agree": 122, "disagree": 1, "too_close_to_tell": 13}, "mean_difference": 0.0406, "mean_absolute_difference_as_percent_of_the_mean_size": 7.7, "mean_absolute_difference_in_changes_between_members_as_percent_of_their_mean_size": 17.4}, "RPBE against r²SCAN": {"on_each_member's_sign": {"agree": 17, "disagree": 0}, "on_each_pair's_order": {"agree": 124, "disagree": 1, "too_close_to_tell": 11}, "mean_difference": 0.135, "mean_absolute_difference_as_percent_of_the_mean_size": 11.5, "mean_absolute_difference_in_changes_between_members_as_percent_of_their_mean_size": 16.0}}}, {"quantity": "change in the ideal work of separation, in eV for each guest, when the boundary is parted into two free faces, with the guest in its lowest form on or just under either face", "methods_and_checks": [{"for": ["Mg in place of Al", "Si in place of Al", "P in place of Al", "S in place of Al", "Cl in place of Al", "Sc in place of Al", "Ti in place of Al", "Ni in place of Al", "Cu in place of Al", "Zn in place of Al", "Mo in place of Al", "Ru in place of Al", "Ag in place of Al", "Ta in place of Al", "W in place of Al"], "about": "r²SCAN relaxations, from a learned potential's search, with the other methods as single points on those structures, scaled to their own lattices. They're at 0 K, with one guest in a small periodic cell. A guest is kept to its named sort of site, in the bulk too, though it may prefer another. In our tests on 6 cases in conducting compounds, twice the area moved the lowest segregation energy by 0.03 eV on average (3% of the mean size, and at most 0.05 eV), and the change in the work of separation by 0.02 eV on average (2% of the mean size, and at most 0.03 eV). Harder searches on other potentials found a form over 0.05 eV lower, in the bulk or at the boundary, in 1 of 20 random cases, and on the faces in 1 of 20. The wider cells were of NiAl, RuAl and TiN, the searches were in those, ZrN and TaN, and neither had a silicide or an antisite. Too few measurements could be compared to pass or fail our changes to cohesion in conducting compounds. r²SCAN had the right sign for 0 of 2 guests that mechanical tests find to strengthen NiAl's boundaries, or for 2 of 2 with the guest left where the cut finds it. No other compound was checked."}, {"for": ["Mn in place of Al"], "about": "r²SCAN relaxations, from a learned potential's search, with the other methods as single points on those structures, scaled to their own lattices. They're at 0 K, with one guest in a small periodic cell. A guest is kept to its named sort of site, in the bulk too, though it may prefer another. In our tests on 6 cases in conducting compounds, twice the area moved the lowest segregation energy by 0.03 eV on average (3% of the mean size, and at most 0.05 eV), and the change in the work of separation by 0.02 eV on average (2% of the mean size, and at most 0.03 eV). Harder searches on other potentials found a form over 0.05 eV lower, in the bulk or at the boundary, in 1 of 20 random cases, and on the faces in 1 of 20. The wider cells were of NiAl, RuAl and TiN, the searches were in those, ZrN and TaN, and neither had a silicide or an antisite. Too few measurements could be compared to pass or fail our changes to cohesion in conducting compounds. r²SCAN had the right sign for 0 of 2 guests that mechanical tests find to strengthen NiAl's boundaries, or for 2 of 2 with the guest left where the cut finds it. No other compound was checked."}], "members": [{"member": "Mg in place of Al", "r²SCAN": -0.23, "PBEsol": -0.28, "RPBE": -0.2}, {"member": "Si in place of Al", "r²SCAN": -0.27, "PBEsol": -0.17, "RPBE": -0.24}, {"member": "P in place of Al", "r²SCAN": -0.74, "PBEsol": -0.58, "RPBE": -0.63}, {"member": "S in place of Al", "r²SCAN": -1.36, "PBEsol": -0.96, "RPBE": -1.34}, {"member": "Cl in place of Al", "r²SCAN": -2.66, "PBEsol": -2.26, "RPBE": -2.61}, {"member": "Sc in place of Al", "r²SCAN": 0.16, "PBEsol": 0.3, "RPBE": 0.25}, {"member": "Ti in place of Al", "r²SCAN": 0.68, "PBEsol": 0.83, "RPBE": 0.76}, {"member": "Mn in place of Al", "r²SCAN": 0.73, "PBEsol": 0.82, "RPBE": 0.74}, {"member": "Ni in place of Al", "r²SCAN": 0.41, "PBEsol": 0.4, "RPBE": 0.41}, {"member": "Cu in place of Al", "r²SCAN": 0.38, "PBEsol": 0.38, "RPBE": 0.38}, {"member": "Zn in place of Al", "r²SCAN": 0.13, "PBEsol": 0.13, "RPBE": 0.08}, {"member": "Mo in place of Al", "r²SCAN": 1.01, "PBEsol": 0.97, "RPBE": 0.93}, {"member": "Ru in place of Al", "r²SCAN": 0.88, "PBEsol": 0.83, "RPBE": 0.78}, {"member": "Ag in place of Al", "r²SCAN": 0.36, "PBEsol": 0.41, "RPBE": 0.17}, {"member": "Ta in place of Al", "r²SCAN": 0.94, "PBEsol": 0.92, "RPBE": 0.87}, {"member": "W in place of Al", "r²SCAN": 0.92, "PBEsol": 0.88, "RPBE": 0.85}], "agreement": {"margin": 0.05, "PBEsol against r²SCAN": {"on_each_member's_sign": {"agree": 16, "disagree": 0}, "on_each_pair's_order": {"agree": 108, "disagree": 0, "too_close_to_tell": 12}, "mean_difference": 0.08, "mean_absolute_difference_as_percent_of_the_mean_size": 14.3, "mean_absolute_difference_in_changes_between_members_as_percent_of_their_mean_size": 14.9}, "RPBE against r²SCAN": {"on_each_member's_sign": {"agree": 16, "disagree": 0}, "on_each_pair's_order": {"agree": 109, "disagree": 1, "too_close_to_tell": 10}, "mean_difference": -0.00875, "mean_absolute_difference_as_percent_of_the_mean_size": 8.3, "mean_absolute_difference_in_changes_between_members_as_percent_of_their_mean_size": 8.9}}}]}